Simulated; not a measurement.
{"property": "formation energy and charge levels of a defect in a 2D semiconductor or insulator", "host": "monolayer h-BN (honeycomb)", "formula": "BN", "defect": "Fe on a site of B", "symbol": "Fe_B", "series": ["Atoms on a site of B, in monolayer h-BN, with what is put in changing", "Monolayers with Fe on the site of a cation, with the host changing"], "method": "Plane-wave PAW DFT in our DFT code, on a free-standing monolayer that repeats only in its plane, with no symmetry and no vibrations. r²SCAN+rVV10 made 66 rough relaxations in a cell of 50 sites at one k-point, from different sites, remade bonds, random moves and net spins, and from the lowest neutral shapes among 120 relaxations in the learned potential PET-MAD and in another. r²SCAN+rVV10 relaxed the lowest few at each charge in the main cell of 162 sites at Γ, and HSE06, which has no dispersion here, relaxed the lowest few of those, and each charge's shape at the next. r²SCAN+rVV10 also tried HSE06's lowest. rev-vdW-DF2 relaxed only r²SCAN+rVV10's lowest, or failing that HSE06's. Each of these three functionals has its own lattice, which is held. Forces were brought under 0.025 eV/Å. The charges from −2 to +2 were tried. The screened hybrid is a single point on HSE06's structure. It is r²SCAN with a share of exact exchange that follows the sheet's calculated screening, from 18% at short range to 100% at long range. Spin–orbit coupling is only in the values that name it, which are single points with any moment along the normal. Each listed charge's lowest state in the main cell was tested by our DFT code's search for lower electronic states. A charged cell is corrected to a lone defect by our own form of the dielectric-slab correction (after Komsa and others, Phys. Rev. X 4, 031044), with r²SCAN+rVV10's static polarisabilities and the far atoms' potentials.", "lab_check_and_known_error": "This kind missed its lab check for levels, sites and ionisation energies, and passed it for the type of doping. The levels were measured by tunnelling in Mo and W dichalcogenides on substrates, while these sheets are free, and are themselves uncertain by 0.1 to 0.35 eV. With spin–orbit shifts added, HSE06's one-electron levels missed 21 measured depths by 0.30 eV on average (14% of the gap, against a mark of 10%), mostly by being shallower, and ordered 87% of clearly different pairs rightly. Its charge transition levels missed 12 by 0.29 eV (15%), the screened hybrid's by 0.27 (14%), and both ordered only 55% rightly. HSE06 had the measured type of doping in 24 of 26 cases, and the site, shape or spin in 10 of 14, some of them measured on thicker crystals, and two hosts' ionisation energies missed by 3% on average. Before doubtful measurements were set aside those were 25 of 29, 10 of 15 and, for three hosts, 6%. No formation energy was checked against a measurement. In r²SCAN+rVV10, and mostly in Mo and W dichalcogenides, a cell about twice as large moved formation energies and levels by 0.02 eV on average (under 1% of the mean energy or gap), though a shallow carrier's can move by 0.2. In that functional VASP repeated 49 formation energies to 0.02 eV on average (0.7% of their mean size), and 99 levels to under 0.01 eV (0.3% of the gap). In 59 cases from across this kind, a search with three times the starts found an HSE06 state that was over 0.1 eV lower (4% of a typical gap) at 10 of 195 charges, by up to 0.85 eV, though at none in a Mo or W dichalcogenide.", "definitions": "A defect counts as named while its guests stay near their sites and no other atom leaves its own by most of a bond. Other defects of the same atoms, such as swaps, weren't searched in full. Charge transition levels are thermodynamic, between the lowest shapes and spins found at each charge, and include the weakly screened energy of charging a sheet in vacuum. Of the band gaps, only the screened hybrid's and G₀W₀'s have that energy too, so a level just beyond another method's edge (a negative depth) can be inside a free sheet's gap. The screened hybrid's depths can be a few tenths of an eV too large, as its gap is mostly wider than G₀W₀'s and lacks spin–orbit coupling. A substrate or a dielectric would narrow the gap, and make donors and acceptors shallower. A carrier spreads over the cell if its mean weight on the outer half of the atoms is over 60% of that on all. A charge that is only such a carrier isn't counted, and a method that doesn't hold a charge has no value for its levels. A defect that is positive at mid-gap acts as a donor, and one that is negative as an acceptor, while a neutral one may still be a deep trap. There two charges are given where a level lies within 0.1 eV, and a neutral defect's spread carrier counts as given up. The screening length is 2π times the in-plane polarisability. One-electron levels are Kohn–Sham eigenvalues above that method's valence band, aligned by the far atoms with no charge correction. They're among the ten bands on either side of the last filled one, less those that spread over the cell. Without spin or spin–orbit coupling each holds two electrons. HSE06's solid reservoirs have r²SCAN+rVV10's cells, which are scaled to its own minimum unless they hold layers, chains or molecules. In a limit that is rich in one of the host's elements, the monolayer sets the other's, and no further compound is considered. A method in which the monolayer is unstable against its elements has no such limits. Heights count from the bent sheet, and nearest atoms are in Å from the defect's middle, with z along the normal. Moments are Hirshfeld's. A small v is a vacancy.", "notes": ["The bottom of this sheet's conduction band is a weakly bound state near the vacuum level, so depths from it are less sure.", "The functionals differ over magnetic metals, and HSE06 suits them least, so formation energies from metallic Fe are less sure, though the levels don't rest on that. In HSE06, r²SCAN+rVV10 and rev-vdW-DF2 that metal has 2.9, 2.6 and 2.1 μB, and a cohesion of 3.3, 4.9 and 5.0 eV an atom.", "Fe_B(+1) has another spin within 0.05 eV in HSE06, so its spin is undecided.", "Fe_B(+1) bends or strains the whole cell, so its energy depends on the cell's size.", "Fe_B(-1) bends or strains the whole cell, so its energy depends on the cell's size.", "At the charge +2, HSE06 didn't hold a further hole at the defect.", "At the charge -2, HSE06 didn't hold a further electron at the defect."], "host_values": {"lattice_constants_Å": {"HSE06": [2.495], "r²SCAN+rVV10": [2.499], "rev-vdW-DF2": [2.509]}, "bonds_in_HSE06_Å": {"B–N": [1.44]}, "band_gap_eV": {"HSE06": 5.67, "screened hybrid": 7.72, "r²SCAN+rVV10": 5.21, "rev-vdW-DF2": 4.36, "r²SCAN+rVV10 with spin–orbit coupling": 5.21, "G₀W₀ from r²SCAN, on HSE06's structure": 7.34}, "valence_band_from_the_vacuum_eV": {"HSE06": -6.57, "screened hybrid": -7.85, "r²SCAN+rVV10": -6.04, "rev-vdW-DF2": -5.97, "r²SCAN+rVV10 with spin–orbit coupling": -6.04}, "static_screening_length_in_r²SCAN+rVV10_Å": 8.6, "formation_energy_eV_per_formula_unit": {"HSE06": -2.67, "r²SCAN+rVV10": -2.69, "rev-vdW-DF2": -2.55}}, "formation_energy_when_neutral_eV": {"caution": "Some of these results are doubtful; see the notes after them.", "from bcc Fe and α-B": {"HSE06": 5.66, "r²SCAN+rVV10": 6.12, "rev-vdW-DF2": 6.39}, "on the two limits": "They are lower bounds, since a guest's own compounds with the host's elements may form first, which can raise them by several eV.", "B-rich, with Fe from bcc Fe": {"HSE06": 5.66, "r²SCAN+rVV10": 6.12, "rev-vdW-DF2": 6.39}, "N-rich, with Fe from bcc Fe": {"HSE06": 2.99, "r²SCAN+rVV10": 3.44, "rev-vdW-DF2": 3.84}, "notes_on_the_results": {"caution": ["The defect bends or strains the whole cell, so its energies depend on the cell's size, and a substrate would change them."]}}, "charge_with_the_Fermi_level_at_mid_gap": {"HSE06": "0", "screened hybrid": "0", "r²SCAN+rVV10": "0", "rev-vdW-DF2": "0"}, "charges_stable_within_the_gap": {"HSE06": [0, -1], "screened hybrid": [1, 0, -1]}, "charge_transition_levels": [{"transition": "(+1/0)", "from_the_vacuum_eV": {"HSE06": -6.95, "screened hybrid": -7.2, "r²SCAN+rVV10": -6.26, "rev-vdW-DF2": -5.8, "r²SCAN+rVV10 with spin–orbit coupling": -6.26}, "above_the_valence_band_eV": {"HSE06": -0.38, "screened hybrid": 0.64, "r²SCAN+rVV10": -0.22, "rev-vdW-DF2": 0.17, "r²SCAN+rVV10 with spin–orbit coupling": -0.22}, "below_the_conduction_band_eV": {"HSE06": 6.05, "screened hybrid": 7.08, "r²SCAN+rVV10": 5.43, "rev-vdW-DF2": 4.19, "r²SCAN+rVV10 with spin–orbit coupling": 5.43}}, {"transition": "(0/-1)", "from_the_vacuum_eV": {"HSE06": -2.94, "screened hybrid": -2.94, "r²SCAN+rVV10": -2.71, "rev-vdW-DF2": -2.94, "r²SCAN+rVV10 with spin–orbit coupling": -2.71}, "above_the_valence_band_eV": {"HSE06": 3.63, "screened hybrid": 4.91, "r²SCAN+rVV10": 3.33, "rev-vdW-DF2": 3.04, "r²SCAN+rVV10 with spin–orbit coupling": 3.33}, "below_the_conduction_band_eV": {"HSE06": 2.04, "screened hybrid": 2.81, "r²SCAN+rVV10": 1.87, "rev-vdW-DF2": 1.33, "r²SCAN+rVV10 with spin–orbit coupling": 1.87}}], "agreement_of_the_methods": "HSE06, r²SCAN+rVV10 and rev-vdW-DF2 agree on the sign of the formation energy from the elements, and span 0.73 eV, or 11% of the largest. HSE06, screened hybrid, r²SCAN+rVV10 and rev-vdW-DF2 agree on its charge at mid-gap. From the vacuum, the 4 functionals' (+1/0) levels span 1.40 eV, or 25% of HSE06's gap. From the vacuum, the 4 functionals' (0/-1) levels span 0.23 eV, or 4% of HSE06's gap.", "states": [{"charge": 1, "method": "HSE06", "net_spin_μB": 2, "structure": "One Fe lies 0.86 Å along the normal from a site of B, with 3 N at 1.73 Å. The sheet bends by 0.7 Å across the cell.", "largest_moments_μB": ["Fe 2.04"], "Bader_charges_e": ["Fe +1.40"], "one_electron_levels_in_the_gap_eV": {"HSE06": ["1.36 (×2): up, empty, 46% on N, 44% on Fe, 9% on B", "4.59: up, empty, 55% on Fe, 28% on N, 17% on B", "5.50: up, empty, 76% on B, 24% on N", "5.66 (×2): up, empty, 70% on B, 29% on N", "2.02 (×2): down, empty, 73% on Fe, 17% on N, 10% on B", "2.63 (×2): down, empty, 65% on Fe, 28% on N, 7% on B", "4.71: down, empty, 52% on Fe, 29% on N, 19% on B", "5.54: down, empty, 76% on B, 24% on N"], "r²SCAN+rVV10 with spin–orbit coupling": ["0.70: empty", "0.77 (×2): empty", "0.80: empty", "1.49 (×2): empty", "4.20: empty", "4.28: empty", "4.75: empty", "4.80: empty", "4.94 (×2): empty", "5.00 (×2): empty", "5.13 (×2): empty", "5.20 (×2): empty"]}, "charge_correction_eV": 0.91, "nearest_atoms": ["Fe 0.00 0.00 1.50", "N 1.38 -0.80 0.84", "N -1.38 -0.80 0.85", "N 0.00 1.60 0.85", "B -2.56 0.01 0.54", "B -1.29 2.21 0.55", "B 2.56 0.01 0.54", "B 1.27 -2.22 0.54", "B 1.29 2.22 0.55", "B -1.27 -2.22 0.55", "N 2.50 1.45 0.49", "N -2.51 1.45 0.48", "N 0.00 -2.89 0.49"], "next_states_found": [{"higher_by_eV": {"HSE06": 0.03}, "net_spin_μB": 4, "structure": "One Fe lies 0.94 Å along the normal from a site of B, with 3 N at 1.77 (×2) and 1.78 Å. The sheet bends by 0.8 Å across the cell."}]}, {"charge": 0, "method": "HSE06", "net_spin_μB": 5, "structure": "One Fe lies 1.00 Å along the normal from a site of B, with 3 N at 1.83 Å. The sheet bends by 1.0 Å across the cell.", "largest_moments_μB": ["Fe 4.06", "N 0.21", "N 0.21", "N 0.21"], "Bader_charges_e": ["Fe +1.53"], "one_electron_levels_in_the_gap_eV": {"HSE06": ["0.16 (×2): up, filled, 75% on N, 14% on Fe, 12% on B", "4.47: up, empty, 65% on Fe, 24% on N, 11% on B", "3.34: down, empty, 87% on Fe, 10% on N", "3.64 (×2): down, empty, 76% on Fe, 14% on N, 9% on B", "4.41 (×2): down, empty, 68% on Fe, 24% on N, 8% on B", "5.42: down, empty, 41% on Fe, 33% on N, 26% on B"], "r²SCAN+rVV10 with spin–orbit coupling": ["0.62 (×2): filled", "2.25: empty", "2.41 (×2): empty", "3.42 (×2): empty", "3.81: empty", "4.93: empty"]}, "nearest_atoms": ["Fe 0.00 0.00 1.89", "N 0.00 1.67 1.15", "N 1.45 -0.84 1.16", "N -1.44 -0.83 1.15", "B -2.56 -0.02 0.78", "B -1.26 2.23 0.78", "B -1.30 -2.21 0.78", "B 1.26 2.23 0.78", "B 1.30 -2.21 0.79", "B 2.56 -0.02 0.79", "N -2.50 1.45 0.72", "N 2.50 1.45 0.73", "N 0.00 -2.89 0.72"], "next_states_found": [{"higher_by_eV": {"HSE06": 0.61}, "net_spin_μB": 3, "structure": "One Fe lies 0.92 Å along the normal from a site of B, with 3 N at 1.78 (×2) and 1.82 Å. The sheet bends by 0.9 Å across the cell."}]}, {"charge": -1, "method": "HSE06", "net_spin_μB": 4, "structure": "One Fe lies 1.05 Å along the normal from a site of B, with 3 N at 1.88 Å. The sheet bends by 1.1 Å across the cell.", "largest_moments_μB": ["Fe 3.54", "N 0.09", "N 0.09", "N 0.09"], "Bader_charges_e": ["Fe +1.18"], "one_electron_levels_in_the_gap_eV": {"HSE06": ["0.60 (×2): up, filled, 70% on N, 15% on B, 15% on Fe", "1.09: up, filled, 52% on N, 39% on Fe, 9% on B", "2.03 (×2): up, filled, 53% on N, 36% on Fe, 11% on B", "0.03 (×2): down, filled, 84% on N, 14% on B", "0.40: down, filled, 80% on N, 10% on B, 9% on Fe", "0.60 (×2): down, filled, 81% on N, 15% on B", "2.81: down, filled, 86% on Fe, 11% on N"], "r²SCAN+rVV10 with spin–orbit coupling": ["0.02 (×2): filled", "0.14: filled", "0.44: filled", "0.55 (×2): filled", "0.85 (×2): filled", "1.58: filled", "2.48 (×2): filled", "3.37: filled", "5.04: empty", "5.10: empty"]}, "charge_correction_eV": 0.91, "nearest_atoms": ["Fe 0.00 0.00 2.06", "N 0.00 1.73 1.33", "N 1.50 -0.86 1.33", "N -1.50 -0.86 1.33", "B 1.31 -2.19 0.90", "B 2.56 -0.04 0.90", "B -2.56 -0.04 0.90", "B -1.31 -2.19 0.90", "B -1.24 2.23 0.90", "B 1.24 2.23 0.90"]}], "run_times": ["r²SCAN+rVV10 single point in our DFT code (50 atoms): 9 s on 4 vCPUs (AMD EPYC).", "r²SCAN+rVV10 rough relaxations of the search, up to eight in turn, in our DFT code, 17 runs (50 atoms): 49 to 10,791 s each on 4 vCPUs (AMD EPYC 9755).", "relaxations with a learned potential, and not DFT (50 atoms): 5 s on one shared H100.", "relaxations with the learned potential PET-MAD, and not DFT (50 atoms): 117 s on 16 vCPUs (AMD EPYC).", "r²SCAN+rVV10 single point in our DFT code, 5 runs (162 atoms): 28 to 235 s each on 16 vCPUs (AMD EPYC, AMD EPYC 9755, Intel Xeon 6975P-C).", "r²SCAN+rVV10 relaxation in our DFT code, 6 runs (162 atoms): 289 to 2,599 s each on 16 vCPUs (AMD EPYC 9755, Intel Xeon 6975P-C).", "HSE06 single point in our DFT code (162 atoms): 16 s on one H200.", "HSE06 relaxation in our DFT code, 8 runs (162 atoms): 24 to 140 s each on one H100.", "HSE06 search for a lower electronic state in our DFT code, 3 runs (162 atoms): 41 to 68 s each on one H100.", "r²SCAN+rVV10 search for a lower electronic state in our DFT code, 3 runs (162 atoms): 317 to 422 s each on 16 vCPUs (AMD EPYC 9755, Intel Xeon 6975P-C).", "screened hybrid single point in our DFT code (162 atoms): 33 s on one H200.", "screened hybrid single point with a search for a lower electronic state in our DFT code, 3 runs (162 atoms): 92 to 141 s each on one H100.", "rev-vdW-DF2 single point in our DFT code (162 atoms): 27 s on 16 vCPUs (AMD EPYC).", "rev-vdW-DF2 relaxation with a search for a lower electronic state in our DFT code, 3 runs (162 atoms): 296 to 387 s each on 16 vCPUs (AMD EPYC 9755, Intel Xeon 6975P-C).", "r²SCAN+rVV10 spin–orbit single point in our DFT code (162 atoms): 14 s on one H200.", "r²SCAN+rVV10 spin–orbit single point with a search for a lower electronic state in our DFT code, 3 runs (162 atoms): 36 to 50 s each on one H100."]}